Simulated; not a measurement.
{"formula": "K2Te", "space_group": "Fm-3m", "property": "the band gap in LAK, TASK, mTASK or HLE17, semilocal stand-ins for a hybrid", "method": {"name": "a meta-GGA made for gaps, starting from the crystal as relaxed in r²SCAN+rVV10", "program": "VASP 6.6.1", "settings": {"functional": "mTASK"}, "run_in": "mTASK", "in_general": "Each meta-GGA is self-consistent on the ground state's structure and magnetic order, without spin–orbit coupling. In our tests against measured gaps, mean errors for s–p semiconductors and wide-gap insulators were: TASK +0.1 and −0.5 eV, mTASK +0.4 and +0.5, LAK −0.2 and −2.4, HLE17 −0.3 and −1.7, and r²SCAN −0.6 and −2.5. All were low for oxides with empty d shells, and TASK averaged −0.7 in oxides and fluorides. VASP gives the levels, and our own scripts find the band edges. Any check in GPAW calls Libxc through a wrapper of our own for LAK and HLE17, and makes some of its PAW files afresh.", "caveats": ["Where Na or a heavier alkali is a main cation, and any other metal is Bi or of groups 1 and 2, mTASK can make a gap far too wide."]}, "notes": ["Where Na or a heavier alkali is a main cation, and any other metal is Bi or of groups 1 and 2, mTASK can make a gap far too wide. TASK gives CsK₂Sb 2.9 eV, and mTASK 3.4, for a measured 1.2 (as quoted by Aryal et al., 2025). In our 19 such crystals to which r²SCAN gives under 3.5 eV, TASK lay 1.1 eV over HSE06 on average, though HSE06 may itself be too low."], "structure": {"cell": {"a": 8.12}, "sites": [["K", "8c", 0.25, 0.25, 0.25], ["Te", "4a", 0, 0, 0]], "relaxed_in": "r²SCAN+rVV10", "starting_structure": "a measured one from the Crystallography Open Database"}, "values": {"band_gap_in_mTASK_in_eV": 5.82, "excess_of_the_least_direct_gap_over_the_band_gap_in_mTASK_in_eV": 0.06}, "notes_on_the_results": {"notes": ["Band gap in mTASK, by VASP, on the structure that r²SCAN+rVV10 gave: 5.82 eV, indirect, from a point near k = (0.68, 0.68, 0.07) to Γ. The least direct gap is 5.88 eV, at Γ. Here k is in the reciprocal axes of the conventional cell.", "Band gap in r²SCAN+rVV10 itself, by our DFT code in the ground state: 2.54 eV, indirect, from L to Γ."]}, "run_times": {"this_calculation": ["VASP, mTASK ground state and band-edge search (3 atoms, 4×4×4 k-mesh): 64 s on 16 vCPUs (Intel Xeon)."]}}